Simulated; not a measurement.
{"material": "amorphous Ti₀.₉B₀.₁O₁.₉₅ on GaN", "family": "amorphous insulators on GaN and silicon carbide", "design": {"channel": "GaN", "host": "Ti", "guest": "B", "share": 0.1, "nitrogen": 0}, "what": "one cell of amorphous Ti₀.₉B₀.₁O₁.₉₅", "formula": "Ti32B4O70", "method": "Quenched from the melt with the learned potential PET-MAD, which also gave the vibrations, and relaxed with its cell in r²SCAN (our DFT code). The gap with vibrations is from one snapshot, so its difference from the gap at rest is noisy. A gap is at Γ. It passes over one filled level for every 20 anions, and up to as many empty ones that are spread over fewer than ten atoms. The number of empty levels that are passed over is 0 in r²SCAN, 0 in HSE06, and in dielectric-dependent PBE0 0 at rest and 2 in the snapshot. So those four gaps may not all end on the same level. With no empty level passed over in each, and the same filled ones, the gaps would be 3.33, 4.51, 5.27 and 4.63 eV. Our DFT code is version 0.2.0, and VASP is version 6.6.1, in our patched build r10. PET-MAD gives forces in two ways, as the gradient of its energy and by a quicker direct prediction, which needn't agree with it. This cell was quenched with the gradient, and the glasses in the method's own check against measurements with the direct forces. The optical permittivity is from r²SCAN in VASP.", "check_against_measurements": {"summary": "Barriers for holes were compared with 18 photoemission values from three groups, mostly of simple oxides on GaN. A change of insulator within one group's values was 0.63 eV off, against 1.03 eV for predicting no change, but among the metal oxides alone it was hardly better than predicting no change. Barriers for electrons failed the same check (1.6 eV off, no better than no change), and oxynitrides, the interface's own dipole and the other properties are unchecked.", "properties": {"barrier for holes": {"bar": "missed, with an error in a change of 0.63 eV, where 0.5 was allowed and predicting no change gives 1.03", "least_change_taken_as_resolved": "0.65 eV"}}, "failed": {"barrier for electrons": "an error in a change of 1.63 eV, against a bar of 0.50 and 1.60 for predicting no change"}}, "known_limit": "Against 12 measured cases on GaN and SiC, ten of this method's conduction edges were within about 0.8 eV, as often high as low. MgO's was about 3 eV too low, and that of an oxide of Al and Ti 1.5 eV too high. So a change in the barrier for electrons between insulators was no better than predicting none.", "caveats": ["By our own rule, a cell is partly crystallised if its cations' strongest Bragg peak is over half a perfect crystal's. Glassy ones have 0.15 to 0.4 of it, and some lie between.", "The hybrid's gaps of these glasses can miss those of real films by about 2 eV either way. Silica's is 9.9 eV against a measured 8.9 (Afanas'ev and Stesmans, 2000), and MgO's barriers on GaN are 2.3 eV for holes and 0.1 for electrons, against a measured 1.2 and 2.8 (Supardan and colleagues, 2019)."], "quench_ps": 15.0, "partly_crystallised": false, "density_g_cm3": 2.888, "optical_permittivity_zz": 4.003, "gap_ev": {"r2scan": 3.334, "hse06": 4.508, "dielectric_dependent_pbe0": 5.274, "dielectric_dependent_pbe0_with_vibrations": null}, "cations": {"B": {"anions_around": 3.0, "median_bond_angstrom": 1.371}, "Ti": {"anions_around": 4.906, "median_bond_angstrom": 1.87}}, "largest_force_left_ev_angstrom": 0.017, "structure_from_learned_potential": {"lattice_angstrom": [[11.609, 0.0, 0.0], [0.0, 11.609, 0.0], [0.0, 0.0, 11.609]], "sites_fractional": [["O", 0.1618, 0.9108, 0.7734], ["B", 0.4141, 0.7633, 0.905], ["Ti", 0.6676, 0.843, 0.6139], ["Ti", 0.5488, 0.5779, 0.5785], ["Ti", 0.6187, 0.4078, 0.9712], ["Ti", 0.4095, 0.5168, 0.8337], ["O", 0.6776, 0.2311, 0.4349], ["O", 0.12, 0.5796, 0.3386], ["O", 0.9435, 0.8294, 0.3792], ["O", 0.1266, 0.5153, 0.0678], ["O", 0.0114, 0.3959, 0.8588], ["O", 0.5841, 0.1068, 0.904], ["O", 0.8437, 0.6345, 0.3041], ["Ti", 0.3626, 0.1353, 0.5607], ["O", 0.5216, 0.5452, 0.9496], ["Ti", 0.552, 0.1391, 0.0635], ["B", 0.9286, 0.1004, 0.8654], ["Ti", 0.9108, 0.7663, 0.2421], ["B", 0.119, 0.2048, 0.0846], ["Ti", 0.6367, 0.0565, 0.4654], ["O", 0.0126, 0.2339, 0.1312], ["O", 0.2779, 0.7999, 0.3849], ["O", 0.4817, 0.7598, 0.0025], ["O", 0.7596, 0.3688, 0.9087], ["O", 0.3594, 0.5335, 0.2683], ["Ti", 0.5077, 0.5642, 0.3214], ["Ti", 0.1517, 0.2862, 0.393], ["O", 0.0484, 0.1762, 0.3534], ["O", 0.9212, 0.6728, 0.074], ["Ti", 0.7989, 0.6082, 0.4453], ["O", 0.263, 0.2031, 0.4577], ["O", 0.8953, 0.0548, 0.197], ["O", 0.3438, 0.793, 0.6378], ["O", 0.2122, 0.5859, 0.5641], ["O", 0.378, 0.6725, 0.843], ["Ti", 0.0869, 0.6837, 0.0602], ["O", 0.8968, 0.1853, 0.9425], ["Ti", 0.1416, 0.4113, 0.945], ["Ti", 0.0498, 0.0759, 0.2393], ["O", 0.3793, 0.8769, 0.8823], ["O", 0.9711, 0.9976, 0.8943], ["O", 0.0127, 0.9921, 0.5274], ["O", 0.5147, 0.372, 0.8348], ["Ti", 0.8778, 0.3163, 0.8259], ["Ti", 0.0115, 0.856, 0.833], ["O", 0.79, 0.7593, 0.5329], ["O", 0.2249, 0.6818, 0.1571], ["O", 0.4436, 0.5047, 0.679], ["O", 0.6712, 0.5013, 0.0859], ["Ti", 0.6024, 0.6399, 0.0613], ["O", 0.64, 0.5963, 0.4395], ["O", 0.1401, 0.9615, 0.315], ["O", 0.4103, 0.0756, 0.0369], ["O", 0.8794, 0.2098, 0.5293], ["O", 0.7956, 0.8456, 0.1783], ["O", 0.7778, 0.2858, 0.2006], ["O", 0.1605, 0.1037, 0.1277], ["Ti", 0.0865, 0.5424, 0.4872], ["O", 0.1078, 0.749, 0.9288], ["Ti", 0.5241, 0.3326, 0.6843], ["Ti", 0.3046, 0.9173, 0.7278], ["O", 0.5636, 0.4204, 0.3054], ["O", 0.122, 0.7934, 0.533], ["O", 0.8884, 0.7784, 0.9008], ["Ti", 0.6407, 0.284, 0.2862], ["O", 0.1731, 0.2712, 0.0057], ["O", 0.6018, 0.6982, 0.6539], ["O", 0.2702, 0.4547, 0.8704], ["O", 0.6232, 0.4217, 0.5883], ["O", 0.1926, 0.3666, 0.2648], ["O", 0.9566, 0.6286, 0.5282], ["Ti", 0.9519, 0.7953, 0.5399], ["Ti", 0.7165, 0.9781, 0.183], ["Ti", 0.1509, 0.9361, 0.4764], ["O", 0.4314, 0.6238, 0.4717], ["O", 0.9152, 0.1421, 0.7532], ["O", 0.5565, 0.6611, 0.213], ["O", 0.7612, 0.0102, 0.5685], ["O", 0.2578, 0.9999, 0.5712], ["O", 0.0588, 0.8058, 0.175], ["O", 0.3916, 0.2708, 0.637], ["O", 0.9443, 0.8486, 0.69], ["O", 0.6393, 0.9287, 0.7438], ["O", 0.7288, 0.7085, 0.0023], ["Ti", 0.5652, 0.0662, 0.7625], ["Ti", 0.767, 0.3341, 0.5428], ["B", 0.8451, 0.7197, 0.9911], ["Ti", 0.8985, 0.0807, 0.5979], ["O", 0.5716, 0.9494, 0.1203], ["O", 0.5788, 0.9074, 0.5118], ["O", 0.8214, 0.4484, 0.4598], ["O", 0.3198, 0.8933, 0.1547], ["O", 0.8291, 0.3599, 0.6865], ["O", 0.6931, 0.0076, 0.333], ["Ti", 0.2165, 0.8213, 0.2399], ["Ti", 0.2982, 0.7091, 0.518], ["O", 0.4842, 0.1038, 0.4763], ["O", 0.0849, 0.3883, 0.4929], ["Ti", 0.43, 0.923, 0.0509], ["O", 0.7236, 0.0995, 0.0758], ["Ti", 0.8564, 0.1882, 0.1119], ["Ti", 0.2141, 0.5199, 0.2261], ["O", 0.613, 0.1957, 0.6789], ["O", 0.5523, 0.2951, 0.0509], ["O", 0.4093, 0.048, 0.716], ["O", 0.5591, 0.17, 0.2287]]}, "structure_after_r2scan": {"lattice_angstrom": [[11.495, 0.103, -0.07], [0.103, 11.508, -0.106], [-0.07, -0.106, 11.715]], "sites_fractional": [["O", 0.1586, 0.9117, 0.7735], ["B", 0.4106, 0.7671, 0.9057], ["Ti", 0.6721, 0.8422, 0.6176], ["Ti", 0.5516, 0.5783, 0.5804], ["Ti", 0.6122, 0.4088, 0.9736], ["Ti", 0.4057, 0.5187, 0.8332], ["O", 0.6819, 0.2272, 0.4404], ["O", 0.1274, 0.5882, 0.3376], ["O", 0.9396, 0.8276, 0.3755], ["O", 0.1275, 0.5131, 0.0673], ["O", 0.0076, 0.3943, 0.8666], ["O", 0.5788, 0.1076, 0.9082], ["O", 0.8461, 0.6279, 0.3001], ["Ti", 0.3615, 0.1376, 0.5612], ["O", 0.5138, 0.5461, 0.9559], ["Ti", 0.5461, 0.1433, 0.0651], ["B", 0.9234, 0.0961, 0.8676], ["Ti", 0.9084, 0.7616, 0.2393], ["B", 0.1175, 0.2022, 0.0822], ["Ti", 0.6385, 0.0525, 0.468], ["O", 0.0096, 0.236, 0.124], ["O", 0.2792, 0.8048, 0.3882], ["O", 0.4774, 0.7634, 0.0038], ["O", 0.7536, 0.3689, 0.9083], ["O", 0.3632, 0.5355, 0.2736], ["Ti", 0.5148, 0.5695, 0.3236], ["Ti", 0.1545, 0.288, 0.385], ["O", 0.0469, 0.1801, 0.3463], ["O", 0.9212, 0.6742, 0.0662], ["Ti", 0.8043, 0.607, 0.4425], ["O", 0.2639, 0.2, 0.4518], ["O", 0.8938, 0.0542, 0.1945], ["O", 0.3452, 0.7941, 0.6411], ["O", 0.2194, 0.5837, 0.5648], ["O", 0.3728, 0.6757, 0.8438], ["Ti", 0.088, 0.6825, 0.0574], ["O", 0.8865, 0.1819, 0.9424], ["Ti", 0.1425, 0.4075, 0.9466], ["Ti", 0.0497, 0.073, 0.2373], ["O", 0.378, 0.8821, 0.8818], ["O", 0.964, 0.9916, 0.8992], ["O", 0.0127, 0.9851, 0.521], ["O", 0.5131, 0.3741, 0.833], ["Ti", 0.8747, 0.3149, 0.8295], ["Ti", 0.0079, 0.853, 0.8308], ["O", 0.7924, 0.7584, 0.5317], ["O", 0.2307, 0.6798, 0.1533], ["O", 0.4457, 0.5107, 0.6802], ["O", 0.6718, 0.5035, 0.0862], ["Ti", 0.6016, 0.6429, 0.0624], ["O", 0.6433, 0.5974, 0.4413], ["O", 0.1391, 0.96, 0.3145], ["O", 0.4025, 0.0807, 0.0392], ["O", 0.888, 0.2052, 0.5338], ["O", 0.7909, 0.8426, 0.176], ["O", 0.7779, 0.2869, 0.2061], ["O", 0.1579, 0.0995, 0.1258], ["Ti", 0.0932, 0.5456, 0.4826], ["O", 0.1085, 0.7506, 0.9295], ["Ti", 0.5253, 0.3337, 0.6833], ["Ti", 0.3023, 0.9204, 0.7292], ["O", 0.5684, 0.4224, 0.3069], ["O", 0.1241, 0.789, 0.5311], ["O", 0.8862, 0.7667, 0.8875], ["Ti", 0.6444, 0.2827, 0.2937], ["O", 0.175, 0.2659, 0.0053], ["O", 0.6075, 0.6981, 0.6569], ["O", 0.2673, 0.4535, 0.8672], ["O", 0.6245, 0.4193, 0.5874], ["O", 0.1979, 0.3653, 0.2592], ["O", 0.9608, 0.6299, 0.524], ["Ti", 0.9535, 0.8011, 0.5356], ["Ti", 0.7147, 0.9799, 0.184], ["Ti", 0.1567, 0.9323, 0.4729], ["O", 0.435, 0.6274, 0.4728], ["O", 0.9175, 0.1377, 0.7567], ["O", 0.5583, 0.6654, 0.2144], ["O", 0.7646, 0.0089, 0.5697], ["O", 0.2555, 0.0022, 0.5726], ["O", 0.0587, 0.801, 0.1769], ["O", 0.3895, 0.2763, 0.6346], ["O", 0.9432, 0.858, 0.686], ["O", 0.6442, 0.931, 0.7463], ["O", 0.7261, 0.708, 0.9948], ["Ti", 0.5636, 0.0674, 0.7659], ["Ti", 0.7725, 0.3321, 0.5444], ["B", 0.8432, 0.7163, 0.9816], ["Ti", 0.9038, 0.0757, 0.6019], ["O", 0.5671, 0.9521, 0.1222], ["O", 0.5809, 0.9047, 0.5149], ["O", 0.8245, 0.446, 0.4619], ["O", 0.3174, 0.8955, 0.1588], ["O", 0.8308, 0.3569, 0.6894], ["O", 0.6939, 0.0043, 0.3347], ["Ti", 0.2185, 0.8174, 0.2407], ["Ti", 0.2985, 0.7101, 0.52], ["O", 0.4851, 0.1045, 0.4793], ["O", 0.0884, 0.3904, 0.4863], ["Ti", 0.4247, 0.9272, 0.0537], ["O", 0.719, 0.1005, 0.0778], ["Ti", 0.8532, 0.1887, 0.1121], ["Ti", 0.2192, 0.5202, 0.2259], ["O", 0.6136, 0.1947, 0.6844], ["O", 0.5422, 0.2999, 0.0521], ["O", 0.4073, 0.0514, 0.7164], ["O", 0.5609, 0.1724, 0.2297]]}, "notes_on_the_results": {"why_null": "Values of dielectric_dependent_pbe0_with_vibrations that aren't known to be sound are left out."}, "run_times": ["r²SCAN and HSE06 on the channel's crystal in our DFT code (4 atoms): 11 s on 16 vCPUs (Intel Xeon).", "melt and quench of the insulator on the channel with PET-MAD, 10 runs (289 atoms): 703 to 2,804 s each on 16 vCPUs (AMD EPYC, Intel Xeon).", "r²SCAN relaxation of the stack in our DFT code, 10 runs (379 atoms): 392 to 1,318 s each on 16 vCPUs (AMD EPYC, Intel Xeon).", "melt, quench and vibrations of the glass with PET-MAD, on its energy's gradient, 6 runs (106 atoms): 3,892 to 4,094 s each on 4 vCPUs (AMD EPYC).", "r²SCAN relaxation of the glass in our DFT code, 6 runs (106 atoms): 137 to 436 s each on 16 vCPUs (AMD EPYC, Intel Xeon).", "levels of the glass in our DFT code, once with HSE06 and twice with dielectric-dependent PBE0, 6 runs (106 atoms): 332 to 733 s each on 16 vCPUs (AMD EPYC, Intel Xeon)."]}